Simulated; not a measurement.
{"defect": "interstitial K", "place": "2.6 Å into the amorphous SiO₂ from interface 2, Si₃N₄ under SiO₂", "stack": "SiO₂ on Si₃N₄", "series": ["an interstitial at one place by the interface (at atom O250) in a stack of SiO₂ on Si₃N₄, by its element"], "model": "The clean cell has 264 atoms and is 11.3 × 11.3 Å in the plane. It repeats 14 Å of amorphous Si₃N₄ and 12 Å of amorphous SiO₂, with no vacuum. The two glasses are one small, fully bonded network, of about 2.8 g/cm³ in the nitride and 2.3 in the oxide. 7% of the nitride's atoms are H, which its band edges and permittivity leave out. The cell is one of 48 networks that were annealed by switching bonds under a model of springs, with 11 H atoms on chosen sorts of site. The learned potential PET-MAD relaxed the lowest, and r²SCAN chose among eight for a low energy, a clean gap and a usual density. The cell was aged until 47 anneals and pushes with PET-MAD proposed nothing that r²SCAN put 0.01 eV lower. r²SCAN then relaxed its atoms and its period. A real interface has many local structures, and this is only one.", "method": "Plane-wave PAW DFT in our DFT code, with waves that fade out about a cutoff of 510 eV and end at 561, the one k-point (¼, ¼, ¼) and 0.01 eV of Gaussian smearing. The meta-GGA r²SCAN and the screened hybrid HSE06 each relaxed all the atoms, at a fixed lattice. The learned potential PET-MAD, which knows no charge, relaxed 82 starts near this site and proposed 14 forms. Rough neutral single points, and then the relaxed states' orbitals, suggested which charges could be stable with the Fermi level between about -1.6 and 5.1 eV on HSE06's scale below. No charge past ±4 was tried, nor past ±2 in a cell that differs from the clean one only by an O atom or an added H. r²SCAN relaxed the likeliest forms, and some that were built by rule, with the charge +1 or 0. In each charge that it held, it also relaxed any new form among the lowest two that another learned potential found from those forms and 32 or more distortions. That search had two rounds, whose starts and forms are counted together, repeats included. The second had more and other distortions, and handed up to twice as many forms to r²SCAN. HSE06 relaxed the lowest of them and further starts, with the charge +1 or 0. Each charge's lowest state was then solved again, in every functional, with a free spin and a search for lower electronic states. A charge counts only if it stays at the defect. Its periodic images are removed by this study's own solution of Komsa and Pasquarello's model, with a Gaussian charge and a fitted dipole between layers of calculated permittivity, lined up at the far atoms. As a check, HSE06 relaxed each state again in a cell of twice the area, without that search. A layer's band edges are calculated apart, in the same functional on a k-mesh, and lined up by the potential at its inner atoms. They are the bulk material's, and lack a thin layer's confinement, though a monolayer's are those of the lone sheet. A crystal's have r²SCAN's shift from spin–orbit coupling, which nothing else has, and a glass's lie in the tails of its bands. No energy has vibrations or temperature.", "known_errors": "Against 10 measured levels of dangling bonds at Si and SiC under SiO₂, HSE06 was 0.58 eV off on average (28% of the gap). That failed our check, as it did no better between like cases than predicting no change. On Si its +1/0 levels were on average 0.31 eV too low (28%), and its 0/−1 levels 0.13 eV too high (12%). On SiC those of a C adatom over a second-layer C, which may not be the measured centre, were 2.01 eV too high (62%). Against 46 measured levels of main-group defects in bulk crystals, placed in the middle of such stacks' channels, HSE06 gave a value for 43, and was 0.13 eV off on average (7% of the gap). That missed our marks, but beat predicting no change between like cases. Against 24 measured levels of transition metals placed likewise, HSE06 was 0.18 eV off on average (13% of the gap). That passed our check. Against 9 measured levels in insulators, which are less surely assigned, HSE06 gave a value for 7, and was 0.54 eV off on average (8% of the insulator's calculated gap), mostly too low. That missed our marks, but beat predicting no change between like cases. Against 36 measured valence offsets at insulators, HSE06 was 0.73 eV off on average (36% of their size), mostly too low. That missed our marks, but beat predicting no change between like cases. HSE06's isotropic hyperfine couplings were a median of 22% from 9 measured ones. That missed our marks, but beat predicting no change between like cases. This stack's HSE06 barrier for holes from amorphous Si₃N₄ into amorphous SiO₂, as a mean over its interfaces, is 0.28 eV (11%) under one laboratory's measurement. At the nitride's K centre (a dangling bond on Si with three N behind it), HSE06 had the neutral's spin on that Si, as measured, at 6 of 6 sites, and the measured negative U at 2 of 6 sites (with no value at 1). The mean of its two levels was 1.22 eV too low (27% of the gap). This is no independent check. A 4×4 k-mesh moved r²SCAN's formation energies of seven defects by up to 0.03 eV (about 1%) in a stack on Si that is 12 Å wide, and a Si vacancy's by 0.18 eV (about 5%) in one of 11 Å. The search for forms had one round unless the method says two, and it can miss a lower one, above all in a glass. After one round, a harder search put some charge over 0.1 eV lower in r²SCAN in 18 of 70 random defects, by 0.55 eV on average (19% of those formation energies) and up to 1.3. After two, a third round did so in 8 of 50 others, by 0.47 eV on average (23% of those formation energies) and up to 1.0. A state with fewer than two unpaired electrons had our DFT code's light search for lower electronic states, and its standard one lowered none of 180 such states. In 139 defects, VASP's r²SCAN levels on the same structures differed by 0.02 eV on average (0.8% of the first layer's HSE06 gap).", "notes": ["None of the other charges that were tried gave HSE06 a deep level in that range. This cell can't show a shallow level.", "The defect may have further levels in its own layer's wider gap, since a charge whose orbital lies in the bands of amorphous Si₃N₄ can't be kept on it here."], "conventions": "Edges, levels and orbitals count from each functional's own valence edge of amorphous Si₃N₄, where that layer comes nearest to the defect. A formation energy has the Fermi level there, and exchanges atoms with bcc K. A solid element has its r²SCAN structure, a dense k-mesh, and no spin unless it's Cr, Mn, Fe, Co or Ni. A hybrid's energy for a metal is a doubtful zero, as the program often warned there of an unstable state, and its search lowered Co and Ni by 0.1 to 0.3 eV an atom. Atoms keep their numbers in the clean stack. The near atoms' places count from the defect's centre, with z across the layers. Each is at its periodic image nearest that, so a bond may cross the cell's edge. An IAO charge is an atom's charge in our DFT code's intrinsic atomic orbitals.", "band_edges_eV": {"HSE06": {"amorphous Si₃N₄": {"valence": 0.0, "conduction": 4.44}, "amorphous SiO₂": {"valence": -2.34, "conduction": 5.13}}, "HISS": {"amorphous Si₃N₄": {"valence": 0.0, "conduction": 5.27}, "amorphous SiO₂": {"valence": -2.56, "conduction": 5.98}}, "TASK": {"amorphous Si₃N₄": {"valence": 0.0, "conduction": 4.51}, "amorphous SiO₂": {"valence": -2.3, "conduction": 6.2}}, "r²SCAN": {"amorphous Si₃N₄": {"valence": 0.0, "conduction": 3.55}, "amorphous SiO₂": {"valence": -2.12, "conduction": 4.24}}}, "lowest held charges as the Fermi level rises through the gap of amorphous Si₃N₄": {"HSE06": ["+1"], "HISS": ["+1"], "TASK": ["+1"], "r²SCAN": ["+1"]}, "charge_states": [{"charge": "+1", "formation_energy_eV": {"HSE06": -3.64, "HISS": -4.25, "r²SCAN": -3.32}, "in_HSE06": {"net_spin_moment_mu_B": 0, "atoms": [{"atom": "K265", "bonds_angstrom": {"O228": 2.635, "O216": 2.639, "O206": 2.648, "O218": 2.686, "O240": 2.736, "O237": 2.816, "O215": 2.845}, "iao_charge": 0.88}], "new_bonds_angstrom": {"O206–K265": 2.65, "O215–K265": 2.84, "O216–K265": 2.64, "O218–K265": 2.69, "O228–K265": 2.63, "O237–K265": 2.82, "O240–K265": 2.74}, "largest_move_of_a_host_atom_angstrom": {"within 5 Å": 0.08, "beyond": 0.04}, "included_correction_for_periodic_images_eV": 0.21, "near_atoms_angstrom": {"K265": [0.0, 0.0, 0.0], "O228": [1.97, 1.41, 1.05], "O216": [-2.57, -0.3, 0.52], "O206": [0.0, 2.02, -1.71], "O218": [0.06, -2.24, -1.48], "O240": [1.98, -0.36, -1.86], "O237": [-0.46, 2.68, 0.72], "O215": [-1.28, -2.39, 0.88], "O231": [2.12, -2.11, 0.99], "Si130": [-2.33, -1.43, 1.69], "N29": [0.13, 1.15, 3.04], "Si116": [1.46, -1.85, -2.32], "Si187": [-0.58, -3.25, -0.31], "Si189": [0.24, 3.25, -0.63], "Si179": [1.77, 1.26, 2.65], "O250": [-1.57, -0.81, 2.97], "Si149": [-0.66, 2.53, 2.33]}}, "change of HSE06's formation energy in a cell of twice the area, eV": -0.01}], "charges_tried_and_not_held": {"HSE06": {"0": "the charge or a change of bonds went elsewhere in the stack"}, "r²SCAN": {"0": "the charge or a change of bonds went elsewhere in the stack"}}, "agreement_of_the_functionals": {"formation_energies_of_one_sign": "1 of 1"}, "run_times": ["r²SCAN relaxation in our DFT code (264 atoms): 37 s on 16 vCPUs (AMD EPYC).", "search of the defect's forms with the learned potential PET-MAD, 2 runs (265 atoms): 670 to 856 s each on 16 vCPUs (AMD EPYC).", "r²SCAN single point with a search for lower states in our DFT code (264 atoms): 89 s on 16 vCPUs (AMD EPYC).", "r²SCAN rough single points on the proposed forms in our DFT code, 2 runs (265 atoms): 124 to 126 s each on 16 vCPUs (AMD EPYC 9755).", "r²SCAN relaxation in our DFT code, 5 runs (265 atoms): 13 to 23 s each on one H100.", "relaxations with a learned potential, and not DFT, 2 runs (265 atoms): 10 to 19 s each on one shared H100.", "r²SCAN single point with a search for lower states in our DFT code (265 atoms): 15 s on one H100.", "HSE06 relaxation in our DFT code (264 atoms): 22 s on one H200.", "HSE06 single point with a search for lower states in our DFT code (264 atoms): 29 s on one H200.", "HSE06 relaxation in our DFT code, 3 runs (265 to 529 atoms): 22 to 35 s each on one H100.", "HSE06 single point with a search for lower states in our DFT code (265 atoms): 29 s on one H100.", "HISS single point with a search for lower states in our DFT code (265 atoms): 42 s on one H100.", "HISS single point with a search for lower states in our DFT code (264 atoms): 62 s on one H200.", "TASK single point with a search for lower states in our DFT code (265 atoms): 21 s on one H100.", "TASK single point with a search for lower states in our DFT code (264 atoms): 92 s on 16 vCPUs (AMD EPYC).", "HSE06 relaxation in our DFT code (528 atoms): 490 s on 60 vCPUs (Intel Xeon)."]}